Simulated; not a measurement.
{"formula": "V2O5", "space_group": "Pmmn", "property": "an insulator's quasiparticle gap, as photoemission measures it", "method": {"name": "G₀W₀, starting from the crystal as relaxed in r²SCAN+rVV10", "program": "dft", "settings": {"start": "PBE"}, "as_run": ["G₀W₀ from PBE, by the DFT code, on the structure that r²SCAN+rVV10 relaxed in the DFT code, with the screening's full dependence on frequency and without spin–orbit coupling or phonons."], "by_quantity": ["band gap, least direct gap: G₀W₀ from PBE"], "in_general": "One step of many-body perturbation theory corrects a starting functional's band edges for screened exchange and correlation. Excitons, phonons and spin–orbit coupling, which usually lower absorption edges, are left out. Started from r²SCAN it averaged 0.1 eV above 24 simple solids' measured gaps, and started from HSE06 0.3, scattering by 0.2. Those tests extrapolated the basis, where this calculation takes the DFT code's correction for it, and their errors needn't hold where compact d or f levels form a band edge. The DFT code calculates the quasiparticle levels. Our own scripts extrapolate them in k-points, apply the DFT code's correction for the incomplete basis, interpolate the corrections onto the crystal's denser bands, and for heavy atoms may estimate spin–orbit coupling from its effect in r²SCAN.", "caveats": ["One step of GW depends on its start. From PBE it usually leaves gaps too narrow, most with shallow filled d levels, or where it more than doubles PBE's gap."]}, "notes": ["G₀W₀ from PBE, by the DFT code, on the structure that r²SCAN+rVV10 relaxed in the DFT code, with the screening's full dependence on frequency and without spin–orbit coupling or phonons."], "caution": "Some of these results are doubtful; see the notes after them.", "values": {"band_gap_by_G₀W₀_from_PBE_in_eV": 3.16, "least_direct_gap_by_G₀W₀_from_PBE_in_eV": 3.49, "excess_of_the_least_direct_gap_over_the_band_gap_by_G₀W₀_from_PBE_in_eV": 0.32}, "structure": {"origin_choice": 2, "cell": {"a": 3.535, "b": 11.564, "c": 4.222}, "sites": [["V", "4e", 0.25, 0.1018, 0.1118], ["O", "2a", 0.25, 0.25, 1.0064], ["O", "4e", 0.25, 0.1032, 0.4852], ["O", "4e", 0.25, 0.5687, 0.9962]], "relaxed_in": "r²SCAN+rVV10", "starting_structure": "a measured one from the Crystallography Open Database"}, "notes_on_the_results": {"notes": ["Band gap by G₀W₀: 3.16 eV, indirect, from the zone-boundary point k = (0.5, 0, 0.5) to Γ. The least direct gap is 3.49 eV, at the zone-boundary point k = (0, 0, 0.5). Here k is in the reciprocal axes of the conventional cell.", "In PBE, G₀W₀'s two edge states lie 1.74 eV apart. With bare exact exchange in place of PBE's exchange and correlation they would lie 14.7 eV apart, so screening takes back 11.6 eV. The quasiparticles' weights Z are 0.70 at the top and 0.71 at the bottom.", "Convergence: 36 k-points, with the screening and the empty bands cut off at 100 eV, give an unconverged 3.43 eV between the final edge states. Extrapolating the mesh, from 16 and 36 points, changes that by −0.02 eV. The DFT code's own correction for the incomplete basis, taken from two further runs on that finer mesh, one without it and one with it and with the program's own choice of bands and screening cutoff, changes those states' separation by −0.24 eV. The numerical error is about ±0.25 eV, mostly from the basis. That error's share from the basis isn't measured for this crystal, but is taken as 40% of the correction, and at least 0.25 eV.", "The compact d levels of V converge very slowly with the basis in GW, so where they form a band edge, the gap rests on the DFT code's correction for that basis, and may be off by a few tenths of an eV. But its accuracy isn't established for V, where the error may be larger."], "on_the_method": {"caveats": ["The compact d levels of V converge very slowly with the basis in GW, so where they form a band edge, the gap rests on the DFT code's correction for that basis, and may be off by a few tenths of an eV. But its accuracy isn't established for V, where the error may be larger.", "The numerical error is about ±0.25 eV, mostly from the basis. That error's share from the basis isn't measured for this crystal, but is taken as 40% of the correction, and at least 0.25 eV."], "uncertainty_of_the_calculation": {"band gap": "0.25 eV"}}}, "run_times": {"this_calculation": ["G₀W₀@PBE quasiparticle energies with their ground state, 2 runs (14 atoms, 448 bands, 100 eV screening cutoff): 7.0 min (16 k-points) and 23 min (36 k-points) on 4 vCPUs (Intel Xeon).", "G₀W₀@PBE quasiparticle energies without the basis correction, with their ground state (14 atoms, 36 k-points, 448 bands, 100 eV screening cutoff): 4.8 min on 4 vCPUs (Intel Xeon).", "G₀W₀@PBE quasiparticle energies with the basis correction, with their ground state (14 atoms, 36 k-points, 327 bands, 101 eV screening cutoff): 5.1 min on 4 vCPUs (Intel Xeon).", "r²SCAN+rVV10 single point with band energies (14 atoms, 48 k-points, bands at 16 k-points): 8 s on 4 vCPUs (AMD EPYC).", "Together these used 2.7 vCPU-hours."]}}